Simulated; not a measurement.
{"formula": "NaLiTa2Se4", "space_group": "P-3m1", "property": "electric field gradients and quadrupole couplings", "method": {"name": "r²SCAN", "program": "dft", "known_error": "In our tests on 74 crystals, 83 quadrupole couplings of various elements lay typically 10% from the measured ones, and within 25% four times in five, though small ones can be far off."}, "notes": ["The gradients are for atoms at rest. Vzz is the tensor's principal value of largest size. A coupling is the size of eQVzz/h, for the isotope's tabulated quadrupole moment Q (Stone, IAEA, INDC(NDS)-0833, 2021). A site's number counts its element's sites in the structure's order.", "Spin–orbit coupling is left out, which can move the gradients at and beside Ta. In our tests it moved some heavy elements' by next to nothing, and Bi's in Bi₂Se₃ by over half."], "values": {"sites": {"Na": {"Vzz_1e21_V_per_m2": -0.76, "asymmetry": 0.0, "Vzz_axis": "along c", "isotope": "23Na", "quadrupole_coupling_size_MHz": 1.91, "highest_NQR_line_MHz": 0.956}, "Li": {"Vzz_1e21_V_per_m2": -0.048, "asymmetry": 0.0, "isotope": "7Li", "quadrupole_coupling_size_MHz": 0.046, "highest_NQR_line_MHz": 0.023}, "Ta": {"Vzz_1e21_V_per_m2": -8.44, "asymmetry": 0.0, "isotope": "181Ta", "quadrupole_coupling_size_MHz": 647, "highest_NQR_line_MHz": 139}, "Se1": {"Vzz_1e21_V_per_m2": -1.04, "asymmetry": 0.0}, "Se2": {"Vzz_1e21_V_per_m2": -2.92, "asymmetry": 0.0}}}, "structure": {"cell": {"a": 3.52, "c": 14.232}, "sites": [["Na", "1a", 0, 0, 0], ["Li", "1b", 0, 0, 0.5], ["Ta", "2c", 0, 0, 0.2623], ["Se", "2d", "1/3", "2/3", 0.1466], ["Se", "2d", "1/3", "2/3", 0.3784]], "relaxed_in": "r²SCAN", "starting_structure": "a calculated one from the Open Quantum Materials Database"}, "ground_state": {"method": "r²SCAN", "program": "dft", "energy_above_hull_meV_per_atom": 1, "magnetic_order": "none"}, "notes_on_the_results": {"notes": ["The remaining notes are on the crystal's structure and ground state.", "At its size, the gap in r²SCAN is typically 20 to 40% too narrow, by our tests, and can be under half the real one."]}, "run_times": {"this_property": ["r²SCAN single point with electric field gradients (8 atoms, 324 k-points): 15 s on 4 vCPUs (Intel Xeon)."]}}